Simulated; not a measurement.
{"formula": "Pb2VO2(SeO3)2Cl", "space_group": "P2_1", "property": "a calculation that gave no result", "of": "the paramagnet's gap, local moments and mass enhancement, from its d electrons' repulsion", "method": {"name": "DFT+DMFT, starting from the crystal as relaxed in r²SCAN", "program": "Quantum ESPRESSO 7.5", "settings": {"double_counting": "following", "bands": "pbesol", "kelvin": 600, "anion_u": true}, "in_general": "Dynamical mean-field theory solves open d shells' density–density repulsion by quantum Monte Carlo, without magnetic order, spin–orbit coupling or correlations between atoms. It starts from DFT, with a fixed U lowering anions' p levels. U is from linear response (±0.5 eV), and J 70% of the atom's. Gaps are mostly within 1 eV of measurement (Fe₂O₃'s is nearly doubled), γ within about threefold. Some Mott insulators stay metallic. This calculation starts from PBEsol's bands. In our tests its gaps on r²SCAN's and PBEsol's bands differed by up to about 0.8 eV, either way. On r²SCAN's its γ was lower in 9 of 10 metals, typically by 15%, and so further below measurement in 8. On r²SCAN's bands over a third of the high-spin oxides of Mn, Fe and Co didn't settle, and so got no values. On PBEsol's, the fluoride MnF₂'s gap is 2 to 4 eV too narrow. Quantum ESPRESSO gives the bands and U. TRIQS gives the orbitals and lattice sums, and w2dynamics the Monte Carlo, which TRIQS repeats. Our own scripts run the loop, fit the self-energy, and derive gaps, masses and γ."}, "notes": ["Its times may leave out other runs that it had begun."], "structure": {"cell": {"a": 8.404, "b": 5.297, "c": 10.774, "beta": 112.11}, "sites": [["Pb", "2a", 0.1771, 0, 0.1862], ["Pb", "2a", 0.2982, 0.4585, 0.5028], ["V", "2a", 0.3517, 0.4724, 0.94], ["Se", "2a", 0.1265, 0.963, 0.8052], ["Se", "2a", 0.4897, 0.4534, 0.2737], ["Cl", "2a", 0.1212, 0.9408, 0.4424], ["O", "2a", 0.0864, 0.4136, 0.2555], ["O", "2a", 0.1352, 0.2333, 0.8939], ["O", "2a", 0.1843, 0.7366, 0.934], ["O", "2a", 0.3268, 0.3848, 0.127], ["O", "2a", 0.3341, 0.5108, 0.7862], ["O", "2a", 0.4188, 0.709, 0.334], ["O", "2a", 0.4409, 0.2278, 0.3698], ["O", "2a", 0.4734, 0.1547, 0.969]], "relaxed_in": "r²SCAN", "starting_structure": "a measured one from the Crystallography Open Database"}, "notes_on_the_results": {"notes": ["In PBEsol without spin, the d shell of V has under 0.25 states in the nearest 1.5 eV of the filled bands or of the empty ones. That is this method's cut-off, so it finds no open shell to correlate."]}, "run_times": {"this_calculation": ["Quantum ESPRESSO, PBEsol ground state with its orbital projections (28 atoms): 1.7 min on 16 vCPUs (AMD EPYC)."]}}